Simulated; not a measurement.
{"fragment": "CH3CH(CH3)OH", "formula": "C3H8O", "face": "W(110)", "about": "Part of a network of reactions for the thermal atomic layer deposition of W on itself. The slab was cut from the crystal at rev-vdW-DF2's lattice (a = 3.172 Å), and is 6.7 Å thick, with its lowest 50% of atoms held. In rev-vdW-DF2's tests of this slab with Cl, CO and an adatom, a finer k-mesh than the energies' moved an energy of adsorption by up to 0.04 eV (2.1%), a wider cell (where the site was the same) by 0.010 eV (0.5%), and more held layers by 0.02 eV (0.8%), where the percentages are of those energies' mean size.", "method": "Plane-wave PAW DFT. rev-vdW-DF2 made the structures and vibrations, from starts that learned potentials proposed, and r²SCAN+rVV10, optB88-vdW and RPBE are single points on those structures. optB88-vdW is close kin to rev-vdW-DF2, so their agreement shows little, and RPBE has no dispersion, so it binds large fragments too weakly. A star marks what is adsorbed. Each fragment is alone in its cell on a clean face, where a film that grows is crowded and rough. Energies are electronic, with no zero-point energy unless they say so. The slab is W64, with its lowest 32 atoms held, in a cell of 1.14 nm² by 25 Å, with a dipole correction. Its k-mesh is 3×3 for structures and 3×3 for energies, which are extrapolated from a Gaussian smearing of 0.2 eV. Each energy had a search for lower electronic states. rev-vdW-DF2's also tested for a magnet, and the other methods have spin only where it found one. Free molecules and solids were relaxed in rev-vdW-DF2 too, in cells and meshes of their own, and each method has one cutoff for them and the slab. Atoms count as bonded within 1.22 times the sum of their covalent radii plus 0.1 Å, and hollows of different stacking aren't told apart. Wavenumbers are with the slab held still, so by the reduced mass the stretch of a bond to one of its atoms is too low, by up to about half where that atom is much the lighter.", "search": "The learned potential PET-MAD relaxed 112 starts, which were made by docking it at random sites. It then tried 64 changes to the lowest. Another learned potential relaxed 144 more starts. DFT relaxed 5 of the proposed structures.", "known_errors": ["Against 9 binding energies of H, O and small molecules on Ru, Rh and Ir, derived from measurements, the mean absolute error was 0.33 eV (29% of the mean size) in rev-vdW-DF2, 0.49 (43%) in r²SCAN+rVV10, 0.33 (29%) in optB88-vdW and 0.29 (25%) in RPBE. In rev-vdW-DF2, all of them were too strong. RPBE's error is mostly that of NH₃ and two alkanes, which it binds too weakly or not at all. In rev-vdW-DF2, 7 differences between them of over 0.2 eV (0.61 on average) were 25% off, and 100% had the right sign. So rev-vdW-DF2 missed our pass mark (0.2 eV and 25%, with differences under 50% off and 85% right in sign). Trends between faces are barely tested. No measured case had a halogen, a precursor or a large ligand, or was on Mo or a compound.", "A random 75 early fragments were searched again, about three times as hard and from another seed. In rev-vdW-DF2 that found a state over 0.1 eV lower (3% of a mean formation energy) in 6 of them, by at most 0.8 eV. The larger ones among them had had about 50 to 65 starts on PET-MAD, where later ones have 112."], "adsorption_energy_eV": {"reaction": "CH3CH(CH3)OH(g) → CH3CH(CH3)OH*", "rev-vdW-DF2": -1.04, "r²SCAN+rVV10": -1.21, "optB88-vdW": -1.09, "RPBE": -0.25, "range": "0.96 eV, 107% of their mean size (0.17 eV without RPBE)", "signs": "agree"}, "formation_energy_eV": {"reaction": "3 CH4(g) + H2O(g) → CH3CH(CH3)OH* + 3 H2(g)", "rev-vdW-DF2": 1.09, "r²SCAN+rVV10": 1.17, "optB88-vdW": 1.03, "RPBE": 2.34, "range": "1.31 eV, 93% of their mean size (0.14 eV without RPBE)", "signs": "agree"}, "desorption": {"about": "Whole, by detailed balance with an ideal gas, assuming that every collision sticks with no barrier, on 15 sites a nm². It may react sooner. The adsorbate's atoms vibrate harmonically on a rigid slab, with imaginary modes and those under 50 cm⁻¹ raised to that, which understates the entropy of what is loosely bound.", "°C": [200, 300, 400], "rev-vdW-DF2_zero_point_change_on_adsorbing_eV": 0.02, "free_energy_of_adsorption_at_10_Pa_eV": {"rev-vdW-DF2": [0.19, 0.44, 0.68], "r²SCAN+rVV10": [0.02, 0.27, 0.51], "optB88-vdW": [0.14, 0.39, 0.63]}, "log10_rate_constant_per_s": {"rev-vdW-DF2": [6.1, 7.8, 9.0], "r²SCAN+rVV10": [4.3, 6.3, 7.8], "optB88-vdW": [5.5, 7.4, 8.7], "range": [1.8, 1.5, 1.2]}, "unbound_at_this_structure_or_too_weakly_bound_for_a_rate_in": ["RPBE"]}, "in_rev-vdW-DF2": {"bonded": "O to 1 W", "bonds_to_the_slab_Å": {"O11–W(s)": [2.23]}, "own_bonds_Å": {"C1–C5": 1.51, "C5–C7": 1.51, "C5–O11": 1.48}, "bader_charge_e": -0.02, "bader_charges_e": {"C1": 0.01, "C5": 0.41, "C7": 0.03, "O11": -1.1}, "work_function_eV": {"clean": 5.02, "with_it": 4.09}, "d_band_centre_of_the_bonded_atoms_when_clean_eV": 0.0, "largest_move_of_a_slab_atom_Å": 0.1, "wavenumbers_cm-1": "28 52 58 89 135 195 231 274 348 372 433 510 765 883 906 924 1054 1086 1154 1209 1294 1328 1354 1368 1424 1426 1441 1450 2810 2927 2933 2994 3001 3018 3023 3497", "poses_and_their_eV_above_it_on_the_structures_mesh": [["O to 1 W", 0.0], ["O to 2 W", 0.05]], "structure_Å": "C1 0.00 0.00 4.27; H2 -0.10 0.99 3.79; H3 -0.86 -0.14 4.94; H4 0.91 -0.01 4.88; C5 0.03 -1.10 3.23; H6 -0.88 -1.03 2.59; C7 0.16 -2.50 3.79; H8 0.24 -3.24 2.98; H9 1.05 -2.59 4.43; H10 -0.73 -2.75 4.39; O11 1.18 -0.88 2.33; H12 1.55 0.02 2.47; W(s) 1.18 -1.03 0.10"}, "run_times": ["a search for a fragment's poses with the learned potential PET-MAD (76 atoms): 701 s on 16 vCPUs (Intel Xeon).", "relaxations with a learned potential, and not DFT (76 atoms): 23 s on one shared H100.", "rev-vdW-DF2 relaxation of a slab, 6 runs (64 to 76 atoms): 78 to 1,279 s each on 16 vCPUs (AMD EPYC, Intel Xeon).", "rev-vdW-DF2 single point on a slab, with a search for lower electronic states, 3 runs (64 to 76 atoms): 122 to 466 s each on 16 vCPUs (AMD EPYC, Intel Xeon).", "r²SCAN+rVV10 single point on a slab, with a search for lower electronic states, 2 runs (64 to 76 atoms): 151 to 205 s each on 16 vCPUs (AMD EPYC).", "optB88-vdW single point on a slab, with a search for lower electronic states, 2 runs (64 to 76 atoms): 45 to 95 s each on 16 vCPUs (AMD EPYC).", "RPBE single point on a slab, with a search for lower electronic states, 2 runs (64 to 76 atoms): 29 to 37 s each on 16 vCPUs (AMD EPYC).", "rev-vdW-DF2 force constants of an adsorbate by finite differences in the DFT code, 2 runs (76 atoms): 1,006 to 1,832 s each on 16 vCPUs (AMD EPYC)."]}